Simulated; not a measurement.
{"formula": "Zn2GaPN4", "space_group": "I-4", "property": "Seebeck coefficient against doping and temperature", "of": {"carriers": "electrons"}, "method": {"name": "Boltzmann equation at a constant relaxation time, on HSE06's bands with spin–orbit coupling, as our own script fitted them to its levels and r²SCAN's", "program": "The DFT code and BoltzTraP2 26.3.1"}, "notes": ["BoltzTraP2 interpolated the bands from 383 k-points that symmetry leaves distinct, and misses further points near the edges by about 1 meV.", "Each mass is that of one parabolic band with as many electrons and the same conductivity or Seebeck coefficient.", "The values without an axis are for grains of all orientations side by side.", "While one sign of carrier conducts, the coefficient depends on how the relaxation time changes with energy, and not on its length. The second set of values has scattering in proportion to the density of states, which in doped crystals missed measurements by more, nearly always falling short, and sometimes had the wrong sign.", "The highest power factor is sought among the dopings of 10¹⁷ to 10²¹ per cm³ that give the coefficient the carriers' own sign, and leave the Fermi level within 0.5 eV of the gap.", "Doping only moves the Fermi level in the static crystal's bands, which is crude at 10²¹ per cm³. Phonon drag and polarons are left out, and whether the crystal can be so doped or so heated isn't calculated.", "The remaining notes are on the crystal's structure and ground state.", "The gap in r²SCAN is typically 20 to 30% too narrow, by our tests."], "caution": "Some of these results are doubtful; see the notes after them.", "values": {"net_doping_per_cm3": [1e+18, 1e+19, 1e+20, 1e+21], "seebeck_coefficient_microvolt_per_K": {"300 K": [-345, -161, -45, null], "600 K": [-435, -242, -86, null], "900 K": [-488, -293, -122, null]}, "seebeck_coefficient_with_scattering_by_density_of_states_microvolt_per_K": {"300 K": [-297, -122, -25, null], "600 K": [-385, -195, -53, null], "900 K": [-437, -243, -80, null]}, "seebeck_coefficient_by_axis_microvolt_per_K": {"a": {"300 K": [-345, -161, -45, null], "600 K": [-435, -242, -86, null], "900 K": [-489, -293, -122, null]}, "c": {"300 K": [-344, -160, -45, null], "600 K": [-434, -241, -86, null], "900 K": [-488, -293, -122, null]}}, "conductivity_over_relaxation_time_1e18_per_ohm_m_s": {"300 K": [0.088, 0.87, 8.0, null], "600 K": [0.085, 0.85, 7.9, null], "900 K": [0.082, 0.82, 7.7, null]}, "conductivity_over_relaxation_time_by_axis_1e18_per_ohm_m_s": {"a": {"300 K": [0.091, 0.9, 8.3, null], "600 K": [0.088, 0.88, 8.2, null], "900 K": [0.085, 0.85, 8.0, null]}, "c": {"300 K": [0.082, 0.81, 7.4, null], "600 K": [0.079, 0.78, 7.3, null], "900 K": [0.076, 0.76, 7.1, null]}}, "fermi_level_above_the_conduction_band_bottom_eV": {"300 K": [-0.04, 0.04, 0.23, null], "600 K": [-0.13, 0.0, 0.23, null], "900 K": [-0.25, -0.06, 0.21, null]}, "conductivity_mass_in_electron_masses": {"300 K": [0.32, 0.32, 0.35, null], "600 K": [0.33, 0.33, 0.36, null], "900 K": [0.34, 0.34, 0.37, null]}, "seebeck_mass_in_electron_masses": {"300 K": [0.31, 0.31, 0.32, null], "600 K": [0.32, 0.32, 0.33, null], "900 K": [0.32, 0.32, 0.33, null]}, "highest_power_factor_over_relaxation_time_1e10_W_per_m_K2_s": {"300 K": 2.3, "600 K": 6.4, "900 K": 12}, "doping_at_that_power_factor_per_cm3": {"300 K": 2e+19, "600 K": 4e+19, "900 K": 8e+19}, "seebeck_coefficient_at_that_power_factor_microvolt_per_K": {"300 K": -130, "600 K": -134, "900 K": -134}, "gap_of_these_bands_eV": 3.88}, "structure": {"cell": {"a": 4.471, "c": 8.479}, "sites": [["Zn", "2a", 0, 0, 0], ["Zn", "2c", 0, 0.5, 0.25], ["Ga", "2b", 0, 0, 0.5], ["P", "2d", 0, 0.5, 0.75], ["N", "8g", 0.2047, 0.7216, 0.6363]], "relaxed_in": "r²SCAN", "starting_structure": "a calculated one from the Alexandria database"}, "ground_state": {"method": "r²SCAN", "program": "dft", "energy_above_hull_meV_per_atom": 12, "magnetic_order": "none"}, "notes_on_the_results": {"notes": ["The bands are r²SCAN's, corrected by a fit to HSE06's own levels at 60 k-points. Near the edges the fit misses a point that is left out of it by about 2 meV, on average.", "The bands have a gap of 3.88 eV, against a gap of 2.86 eV in r²SCAN with spin–orbit coupling.", "Within 0.3 eV of their bottom, the conduction bands have minima at Γ (one valley).", "A null Seebeck coefficient at one doping is where the Fermi level would lie over 0.5 eV beyond the gap, which wasn't calculated.", "The remaining notes are on the crystal's structure and ground state.", "The crystal lies 12 meV per atom above another structure of this formula, one from our own calculations in space group Pc."], "on_the_method": {"known_error": "In our only tests with gaps over 1 eV in r²SCAN, on three oxides and TiCoSb, whose gaps reach 2.2 eV, it fell short of all 14 measured coefficients, typically by a third."}}, "run_times": {"this_property": ["r²SCAN+SOC single point with band energies, 4 runs (8 atoms, 5×5×5 k-mesh): from 11 s (bands at 72 k-points) to 20 s (bands at 132 k-points) on 16 vCPUs (AMD EPYC), summing to 59 s.", "r²SCAN+SOC single point with band energies, 3 runs (8 atoms, 5×5×5 k-mesh): from 16 s (bands at 14 k-points) to 26 s (bands at 7 k-points) on 4 vCPUs, summing to 61 s.", "Gaussian-process model of a hybrid's correction to the bands, 3 runs: 1 to 2 s each on 4 vCPUs (Intel Xeon), summing to 5 s.", "HSE06+SOC single point with band energies, 2 runs (8 atoms, 75 k-points, light settings): 53 s (bands at 26 k-points) and 72 s (bands at 20 k-points) on 16 vCPUs (AMD EPYC).", "BoltzTraP2, band interpolation and Boltzmann transport (8 atoms, 12 bands, 383 irreducible k-points): 9 s on 4 vCPUs (Intel Xeon).", "BoltzTraP2, band interpolation and search for valleys (8 atoms, 12 bands, 383 irreducible k-points): 4 s on 4 vCPUs (Intel Xeon).", "Together these used 54 vCPU-minutes."]}}